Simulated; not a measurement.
{"material": "amorphous Si₆₃N₁₉H₁₀O₈ at 2.493 g/cm³", "family": "covalent amorphous films", "design": {"base": "Si", "second": "O", "second_percent": 8, "third": "H", "third_percent": 10, "fourth": "N", "fourth_percent": 19, "packing": 100}, "nominal_atomic_percent": {"H": 10.0, "N": 19.0, "O": 8.0, "Si": 63.0}, "method": "One cell of this glass, which learned potentials quenched from the melt and DFT then relaxed. One cell's values scatter about the glass's. Springs hindered gas molecules from forming while it was hot, and O from bonding to C or H. The density is an input. So fast a quench leaves far more dangling bonds than a real film has, and the composition may really crystallise or unmix. VASP then calculated the cells in r²SCAN+rVV10 at one k-point, without spin. A cell counts as relaxed if no force is over 0.15 eV/Å. A learned potential proposes how the ions follow a strain or a field, and directions in which it slides are pinned. That can leave one cell's modulus a fifth too high. The moduli are Voigt's averages, an upper bound. Neighbours are counted within 0.4 Å of the sum of their covalent radii but not across four-membered rings, and their means are over the atoms other than hydrogen. The mean bond length averages each kind of bond's median, and leaves out bonds to hydrogen. The formation energy is from the elements' crystals and molecules, whose runs had their own cutoff and k-meshes, with no correction. The electrons' responses are plain r²SCAN's. The spectrum is of independent electrons on a finer mesh, with the empty bands raised by HSE06's shift. The index is at 633 nm, from ε∞ in a finite field, with that spectrum's dispersion. A defect's absorption can pull a cell's index below √ε∞.", "check_against_measurements": {"summary": "Against measurements on deposited films, at their measured densities, this method's mean error, and its root-mean-square error in a change, were: Young's modulus 15% high and 31% (9 cases, and 4 with no value); index 31% high and 76% (10 cases, and 7 with no value); dielectric constant κ 4% low and 23% (13 cases, and 1 with no value). Over amorphous materials of all sorts, they were 1% high and 2% for 50 bond lengths, and 1% high and 13% for 53 coordination numbers. The index did no better than predicting no change. No formation energy or thermal conductivity was compared.", "properties": {"Young's modulus": {"bar": "missed, with an error in a change of 31%, against a bar of 22% and 143% for predicting no change", "least_change_taken_as_resolved": "37%"}, "dielectric constant κ": {"bar": "missed, with an error in a change of 23%, against a bar of 15% and 40% for predicting no change", "least_change_taken_as_resolved": "27%"}, "mean bond length": {"bar": "missed, with an error in a change of 2.7% among films, against a bar of 2% and 22% for predicting no change", "least_change_taken_as_resolved": "4%"}, "mean coordination number": {"bar": "missed, with an error in a change of 13% (15% among films), against a bar of 10% and 69% for predicting no change", "least_change_taken_as_resolved": "17%"}}, "failed": {"refractive index": "an error in a change of 76%, against a bar of 3.5% and 18% for predicting no change"}}, "atoms_in_the_cell": {"H": 11, "N": 21, "O": 9, "Si": 69}, "density_g_per_cm3": 2.493, "youngs_modulus_gpa": 115.268, "mean_coordination": 3.626, "mean_bond_length_angstrom": 2.056, "formation_energy_ev_per_atom": -0.509, "pressure_gpa": 2.208, "bulk_modulus_gpa": 84.035, "shear_modulus_gpa": 45.332, "hse06_gap_between_levels_at_gamma_ev": 1.056, "failures": ["It gave no response to a field. Its ε∞ was very uneven or far too large, as a level in the gap can make it, and is left out."], "structure_from_the_learned_potential": {"cubic_cell_side_angstrom": 11.672, "positions_angstrom": {"H": [[11.175, 8.887, 6.725], [11.08, 2.166, 7.778], [10.989, 8.908, 9.11], [9.376, 5.641, 7.072], [8.436, 3.075, 6.415], [5.891, 5.491, 9.065], [10.456, 7.089, 3.613], [6.943, 10.591, 3.576], [11.191, 5.96, 5.988], [8.222, 10.408, 5.126], [6.363, 0.308, 9.023]], "N": [[8.353, 10.498, 9.57], [11.375, 3.858, 11.558], [4.661, 9.517, 0.879], [8.285, 2.738, 3.184], [1.492, 5.618, 10.15], [8.704, 6.721, 9.372], [8.051, 1.034, 11.02], [7.349, 9.507, 0.38], [11.048, 11.256, 7.855], [10.992, 5.164, 9.019], [9.87, 1.76, 1.227], [9.89, 10.805, 0.176], [10.926, 6.933, 11.224], [10.393, 4.365, 2.425], [8.698, 1.272, 8.26], [6.203, 7.535, 2.153], [6.663, 4.822, 1.765], [8.167, 4.129, 8.796], [8.579, 3.852, 0.162], [10.684, 1.359, 10.208], [8.214, 6.806, 0.398]], "O": [[6.458, 0.167, 6.144], [8.88, 4.937, 4.679], [8.741, 8.462, 2.412], [8.338, 7.47, 4.897], [4.17, 1.525, 2.032], [9.832, 0.331, 3.572], [10.008, 9.471, 4.349], [6.725, 5.66, 6.044], [10.452, 2.798, 4.701]], "Si": [[7.904, 2.75, 7.743], [10.065, 3.506, 0.96], [3.517, 1.095, 5.243], [7.78, 0.413, 9.431], [4.148, 6.265, 8.408], [9.693, 0.786, 11.486], [9.363, 5.366, 8.508], [5.291, 8.225, 9.328], [9.503, 3.75, 3.785], [8.263, 9.628, 8.03], [2.137, 3.38, 7.781], [6.751, 0.064, 2.653], [7.545, 5.239, 0.303], [2.216, 7.116, 7.383], [1.773, 8.416, 3.979], [4.0, 3.431, 4.663], [4.879, 0.041, 10.631], [7.645, 5.982, 4.746], [3.968, 9.246, 3.941], [5.278, 1.87, 3.206], [9.407, 8.083, 3.828], [6.015, 10.624, 0.725], [5.345, 8.841, 5.816], [3.139, 5.52, 10.692], [0.257, 5.173, 2.823], [5.569, 2.472, 7.966], [8.762, 9.729, 11.064], [1.911, 3.483, 3.233], [7.573, 8.092, 1.34], [0.316, 2.281, 10.93], [3.941, 5.5, 3.48], [10.777, 10.665, 3.494], [0.987, 5.362, 8.459], [0.908, 11.154, 7.023], [3.475, 3.291, 11.265], [4.15, 9.402, 10.908], [5.961, 6.844, 6.931], [1.245, 7.194, 2.013], [11.55, 5.371, 10.671], [2.861, 11.278, 3.593], [5.471, 2.602, 10.328], [6.887, 3.133, 2.187], [7.144, 10.337, 6.1], [2.736, 2.161, 1.548], [8.859, 1.199, 2.59], [1.895, 9.389, 10.347], [9.304, 7.419, 10.85], [1.584, 1.62, 6.409], [7.39, 2.468, 0.004], [0.415, 2.936, 4.932], [6.184, 5.999, 2.953], [4.619, 8.215, 1.985], [6.821, 4.6, 9.846], [10.41, 1.078, 8.506], [0.537, 5.263, 5.144], [4.202, 4.124, 7.027], [2.215, 2.152, 9.714], [11.265, 10.341, 1.165], [7.417, 7.621, 8.573], [5.014, 0.436, 6.925], [0.331, 8.245, 0.182], [3.292, 6.414, 1.32], [4.484, 9.872, 7.749], [10.512, 9.586, 7.858], [1.01, 10.502, 4.74], [2.461, 6.531, 5.13], [2.537, 11.672, 10.709], [1.162, 0.613, 0.821], [2.204, 9.399, 8.03]]}}, "structure_relaxed_by_dft": {"cubic_cell_side_angstrom": 11.672, "positions_angstrom": {"H": [[11.126, 8.843, 6.777], [11.048, 2.179, 7.744], [10.943, 8.954, 9.15], [9.394, 5.753, 7.058], [8.44, 3.151, 6.434], [6.115, 5.919, 9.263], [10.584, 7.144, 3.712], [6.876, 10.563, 3.406], [11.19, 5.935, 5.971], [8.161, 10.356, 5.064], [6.329, 0.427, 9.105]], "N": [[8.348, 10.549, 9.582], [11.411, 3.805, 11.526], [4.671, 9.509, 0.994], [8.276, 2.752, 3.154], [1.497, 5.594, 10.096], [8.722, 6.79, 9.393], [8.048, 1.052, 11.063], [7.395, 9.486, 0.406], [10.965, 11.261, 7.82], [10.975, 5.167, 9.004], [9.907, 1.751, 1.229], [9.905, 10.811, 0.185], [10.949, 6.891, 11.228], [10.417, 4.36, 2.409], [8.639, 1.341, 8.29], [6.306, 7.583, 2.251], [6.741, 4.875, 1.823], [8.136, 4.232, 8.796], [8.605, 3.866, 0.165], [10.666, 1.35, 10.175], [8.292, 6.827, 0.459]], "O": [[6.478, 0.196, 6.12], [8.869, 4.948, 4.678], [8.847, 8.474, 2.456], [8.414, 7.502, 4.949], [4.211, 1.486, 1.897], [9.792, 0.333, 3.569], [10.047, 9.528, 4.409], [6.759, 5.758, 6.15], [10.403, 2.781, 4.682]], "Si": [[7.876, 2.833, 7.757], [10.094, 3.489, 0.944], [3.48, 1.039, 5.226], [7.755, 0.468, 9.477], [4.093, 6.151, 8.314], [9.703, 0.79, 11.485], [9.356, 5.439, 8.493], [5.199, 8.386, 9.471], [9.486, 3.769, 3.761], [8.211, 9.646, 8.06], [2.079, 3.344, 7.716], [6.744, 0.079, 2.506], [7.597, 5.275, 0.34], [2.215, 7.108, 7.342], [1.764, 8.41, 3.976], [3.903, 3.44, 4.542], [4.82, 10.85, 10.198], [7.672, 6.034, 4.826], [3.963, 9.221, 4.108], [5.25, 1.861, 3.125], [9.496, 8.114, 3.89], [6.009, 10.555, 0.583], [5.323, 8.868, 5.979], [3.132, 5.433, 10.628], [0.307, 5.127, 2.805], [5.546, 2.51, 7.952], [8.784, 9.752, 11.065], [1.858, 3.342, 3.195], [7.663, 8.109, 1.404], [0.339, 2.221, 10.873], [3.983, 5.588, 3.457], [10.797, 10.707, 3.513], [0.959, 5.366, 8.405], [0.837, 11.116, 7.0], [3.466, 3.219, 11.209], [3.91, 8.68, 11.316], [5.963, 6.896, 7.076], [1.301, 7.174, 1.994], [11.566, 5.335, 10.654], [2.925, 11.233, 3.558], [5.539, 2.911, 10.257], [6.864, 3.164, 2.183], [7.131, 10.354, 6.099], [2.739, 2.089, 1.477], [8.861, 1.218, 2.567], [1.839, 9.304, 10.367], [9.34, 7.425, 10.88], [1.538, 1.564, 6.393], [7.38, 2.514, 11.652], [0.362, 2.889, 4.917], [6.237, 6.032, 3.022], [4.726, 8.262, 2.171], [6.837, 4.78, 9.883], [10.356, 1.095, 8.476], [0.52, 5.213, 5.129], [4.128, 4.056, 6.931], [2.236, 2.081, 9.622], [11.27, 10.341, 1.178], [7.348, 7.685, 8.73], [5.019, 0.534, 6.856], [0.307, 8.219, 0.197], [3.376, 6.498, 1.212], [4.395, 10.061, 7.845], [10.454, 9.584, 7.879], [1.042, 10.542, 4.726], [2.428, 6.508, 5.105], [2.555, 11.551, 10.52], [1.244, 0.523, 0.698], [2.158, 9.378, 8.04]]}}, "run_times": ["melt and quenches on learned NEPs in LAMMPS, and an anneal on PET-MAD-S 1.6, 6 runs (109 to 111 atoms): 4,885 to 5,102 s each on 4 vCPUs (AMD EPYC).", "r²SCAN+rVV10 relaxation in VASP, 6 runs (109 to 111 atoms): 601 to 2,255 s each on 16 vCPUs (AMD EPYC).", "r²SCAN response to a field in VASP, 4 runs (109 to 111 atoms): 1,750 to 3,831 s each on 16 vCPUs (AMD EPYC).", "a step, with no result: 6,689 s on 16 vCPUs (AMD EPYC).", "r²SCAN+rVV10 force constants in VASP, 4 runs (109 to 111 atoms): 653 to 1,006 s each on 16 vCPUs (AMD EPYC).", "r²SCAN+rVV10 elastic constants in VASP, 6 runs (109 to 111 atoms): 1,196 to 1,731 s each on 16 vCPUs (AMD EPYC).", "HSE06 levels in VASP, 4 runs (109 to 111 atoms): 114 to 180 s each on 16 vCPUs (AMD EPYC, Intel Xeon).", "r²SCAN optical spectrum in VASP, 4 runs (109 to 111 atoms): 490 to 871 s each on 16 vCPUs (AMD EPYC)."]}